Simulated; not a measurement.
{"formula": "BiCu3S4", "space_group": "I-42m", "property": "surface energy and work function", "of": {"face": "(1 1 0)", "terminations": ["half a plane of S, with 2 Cu at 0.22 Å beneath it as cut", "half a plane of S, with BiCuS2 at 1.71 Å beneath it as cut"]}, "method": {"name": "r²SCAN on a slab", "program": "dft", "known_error": "In our r²SCAN tests, work functions were 0.2 eV too low on average and up to 0.7 (37 faces of 16 crystals), and five elements' mean surface energies within 21% of measurement; compounds' are untested."}, "notes": ["The surface stress is rough: in our test on one face of a metal, it went from 0.8 to 1.9 N/m with the mesh and the thickness.", "The cut leaves half of one plane on each side, and a face that ends in a whole plane can have very different values.", "The cut breaks 8.4 Cu–S (2.27 to 2.29 Å) and 3.6 Bi–S (2.63 Å) bonds per nm², for the two new faces together.", "The slab's two sides differ, so its energy and stress are their means, and any pair of numbers is in the order of the terminations.", "The slab is bare and stoichiometric. A learned potential (PET-OMat) chose its cut and starting positions, from which r²SCAN relaxed it, with its middle held. A reconstruction may have been missed, and no other thickness was tried.", "The values leave out spin–orbit coupling."], "caution": "Some of these results are doubtful; see the notes after them.", "values": {"mean_surface_energy_J_per_m2": 0.4, "work_function_eV": [5.61, 4.86], "mean_tensile_surface_stress_averaged_over_directions_N_per_m": 0.4, "outer_atoms_move_out_from_slab_middle_A": [{"S": -0.34}, {"S": -1.12}]}, "structure": {"cell": {"a": 5.478, "c": 10.772}, "sites": [["Bi", "2a", 0, 0, 0], ["Cu", "2b", 0, 0, 0.5], ["Cu", "4d", 0, 0.5, 0.25], ["S", "8i", 0.2212, 0.2212, 0.3613]], "relaxed_in": "r²SCAN", "starting_structure": "a guess, made by putting other elements into another crystal's structure, and relaxing or resizing it with learned potentials", "slab": {"atoms": 48, "thickness_A": 11.6, "surface_cell": {"a": 6.63, "b": 12.81, "gamma": 100.9}}}, "ground_state": {"method": "r²SCAN", "program": "dft", "energy_above_hull_meV_per_atom": 35, "magnetic_order": "none"}, "notes_on_the_results": {"notes": ["Relaxing forms new S–S bonds of 2.02 Å.", "It moves Cu atoms by up to 1.8 Å, so the values are of a face that has rearranged, and may no longer end as it was cut.", "The atoms of so soft a crystal can stay where the learned potential left them, with forces under the limit, so the outer atoms' moves are unsure.", "Another cut of this face gives 0.32 J/m², as the mean of its two sides."]}, "run_times": {"this_property": ["The learned potential PET-OMat, first guess at the structure, which DFT may not use (8 atoms): 8 s on 4 vCPUs (AMD EPYC).", "The learned potential PET-OMat, screening and relaxations of candidate slabs, 3 runs (at most 112 atoms): from 52 s (1 face) to 6.1 min (12 faces) on 16 vCPUs (AMD EPYC), summing to 8.4 min.", "r²SCAN relaxation in a fixed cell, 4 runs (cell with vacuum): from 28 s (24 atoms, 49 k-points, 5 steps) to 3.7 min (48 atoms, 18 k-points, 8 steps) on 16 vCPUs (AMD EPYC), summing to 6.4 min.", "r²SCAN single point, 6 runs: from 33 s (24 atoms, 100 k-points, cell with vacuum) to 2.7 min (48 atoms, 45 k-points, cell with vacuum) on 16 vCPUs (AMD EPYC), summing to 8.7 min.", "r²SCAN single point, 2 runs (8 atoms): 1.9 min (1,300 k-points) and 2.0 min (1,377 k-points) on 4 vCPUs (AMD EPYC).", "Together these used 6.5 vCPU-hours.", "These runs were for 4 cuts of its faces together."]}}